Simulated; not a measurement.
{"formula": "SmRh2Sn4", "space_group": "Pnma", "property": "Bader charges", "method": {"name": "r²SCAN, with Bader's analysis of the density", "program": "our DFT code", "known_error": "In our tests on ten compounds of lanthanides with 4f in the core, our DFT code's charge on the lanthanide was 0.03 to 0.08 e higher than VASP's, and no other element's differed by more."}, "notes": ["Sites are numbered by element in the order of the structure's list, and are given only where an element's atoms differ by 0.05 e or more.", "A Bader charge is not an oxidation state: in a salt it's usually smaller, and in an alloy it also counts how the atoms share the space.", "Our own script averages the atoms' charges, and gives any maximum of the density on a bond between two like atoms of a non-metal or metalloid to those atoms.", "Electrons between the atoms, as in an electride, count as an atom's unless the density has a maximum there.", "The values leave out spin–orbit coupling.", "The remaining notes are on the crystal's structure and ground state.", "Sm is calculated as trivalent, with its 4f electrons held in the core, so their moment and levels are left out. Its PAW file is pslibrary's, regenerated with an added f projector that was set by agreement with VASP.", "The ground state's values with spin–orbit coupling are our DFT code's without it, plus the changes that VASP finds in r²SCAN, since our DFT code can't add it with our PAW files that hold 4f electrons in the core."], "values": {"mean_charges_e": {"Sm": 1.46, "Rh": -1.06, "Sn": 0.17}, "charges_of_unlike_sites_e": {"Sn1": 0.49, "Sn2": 0.02, "Sn3": 0.15, "Sn4": 0.01}, "mean_basin_volumes_Å3": {"Sm": 19.1, "Rh": 21.1, "Sn": 21.7}}, "structure": {"cell": {"a": 18.411, "b": 4.454, "c": 7.225}, "sites": [["Sm", "4c", 0.1422, 0.25, 0.004], ["Rh", "4c", 0.213, 0.25, 0.5189], ["Rh", "4c", 0.4658, 0.25, 0.7519], ["Sn", "4c", 0.0668, 0.25, 0.4765], ["Sn", "4c", 0.3047, 0.25, 0.2257], ["Sn", "4c", 0.3184, 0.25, 0.8041], ["Sn", "4c", 0.4676, 0.25, 0.3702]], "relaxed_in": "r²SCAN", "starting_structure": "a calculated one from the Materials Project"}, "ground_state": {"method": "r²SCAN", "program": "our DFT code", "energy_above_hull_meV_per_atom": 0, "magnetic_order_without_4f_moments": "none"}, "run_times": {"this_property": ["Our DFT code, r²SCAN single point with Bader charges (28 atoms, 160 k-points): 54 s on 16 vCPUs (AMD EPYC)."]}}